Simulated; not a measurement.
{"formula": "BeO", "space_group": "P4_2/mnm", "property": "point defect", "of": {"defect": "interstitial Cu"}, "method": {"name": "r²SCAN supercell at one k-point, searched from several starting structures in PBEsol, relaxed in VASP, given its energies by single points in our DFT code, corrected for its size, and set against HSE06's band edges", "program": "VASP 6.6.1 for the supercells' structures, with our DFT code for their energies, our DFT code for the band edges and the permittivity, our DFT code for the search for higher spins, and pydefect 0.10.1 for the correction", "known_error": "This sort of defect wasn't checked systematically, but donors' levels deeper than 0.1 eV were 0.4 eV from measured ones on average, and anion vacancies' 0.6 eV; formation energies were 0.5 eV off for Schottky and Frenkel pairs, nearly all in halides, and a like calculation of neutral oxygen vacancies was 0.8 eV off. All those tests but the oxygen vacancies' had VASP's energies for the supercells, and not our DFT code's. For those energies the cells weren't relaxed again in our DFT code, which would usually change the energies only slightly. A capture's relaxation and emission peak are more sensitive to that."}, "notes": ["Charges from +3 to −3 were calculated, in a supercell of 128 atoms whose images lie 10.7 Å apart. There, at one mean-value k-point, away from Γ, VASP relaxed 20 defect structures with PBEsol, and then, with r²SCAN, the best at each charge that the defect held. A relaxation stops, often at its first step in the second functional, once it is predicted to gain under 4 meV more in the first or 8 meV in the second, and that gain is counted. One that runs out of steps may have up to 50 meV left. The size correction (after Kumagai and Oba) uses a static permittivity of 5.7 to 7.3 by axis.", "Where Cu has a partly filled d or f shell, its levels are less sure, since r²SCAN misplaces such a shell.", "A charge more negative than −1 would be unusual for this defect, and isn't counted. Its last electrons may be trapped on the host's atoms beside it. Whether a charge more negative than −1 is stable isn't known, since that turns on an energy that this method can't give.", "The remaining notes are on the crystal's structure and ground state.", "A real form can lie above another if it is made at high pressure or temperature. DFT can also misrank two forms, as r²SCAN puts rutile above anatase, and hcp Co above bcc.", "The gap in r²SCAN is typically 20 to 30% too narrow, by our tests."], "caution": "Some of these results are doubtful; see the notes after them.", "structure": {"cell": {"a": 4.604, "c": 2.683}, "sites": [["Be", "4f", 0.1733, 0.1733, 0], ["O", "4g", 0.1889, 0.8111, 0]], "relaxed_in": "r²SCAN", "starting_structure": "a calculated one from the Materials Project"}, "values": {"host_band_gap_eV": 9.14, "stable_charges": [3, 2, 1, -1], "further_charges_may_be_stable": true, "transition_levels": [{"charges": "+3/+2", "above_valence_band_eV": 0.33, "below_conduction_band_eV": 8.81}, {"charges": "+2/+1", "above_valence_band_eV": 2.76, "below_conduction_band_eV": 6.38}, {"charges": "+1/-1", "above_valence_band_eV": 6.9, "below_conduction_band_eV": 2.24}], "formation_energy_with_fermi_level_at_valence_band_top_eV": {"+3": -1.35, "+2": -1.03, "+1": 1.73, "0": 9.13, "-1": 15.54}, "formation_energy_with_fermi_level_in_mid_gap_eV": 6.3, "growth_for_these_energies": {"favours_the_defect": "most", "chemical_potentials_from_elements_at_0_K_eV": {"Cu": 0.0}, "in_equilibrium_with": ["elemental Cu"]}, "unpaired_electrons": {"+3": 2, "+2": 1, "+1": 0, "-1": 0}, "capture_of_a_carrier": {"charge_before": 2, "captures": "electron", "zero_phonon_line_eV": 6.38, "relaxation_energy_eV": 1.47, "mean_phonon_energy_meV": 94, "huang_rhys_factor": null, "classical_barrier_to_nonradiative_capture_eV": null, "emission_peak_if_radiative_eV": 4.91, "emission_width_at_300_K_eV": 0.9}}, "ground_state": {"method": "r²SCAN", "program": "our DFT code", "energy_above_hull_meV_per_atom": 15, "magnetic_order": "none"}, "notes_on_the_results": {"notes": ["Aligned by the mean electrostatic potential, HSE06's valence-band top lies 0.88 eV below r²SCAN's, and its conduction-band bottom 0.15 eV above r²SCAN's, whose gap is 8.10 eV with the supercell's settings. Unless it is said below, a deep level stays put while those edges move, so its depth changes by that edge's shift.", "The formation energies and levels are from single points in our DFT code with r²SCAN, at the same k-point, on the structures that VASP relaxed: the perfect cell's and the defect's at charges of +3, +2, +1, 0, −1, −2 and −3. The elements' energies are our DFT code's too, as the chemical potentials are. The structures, the spins, the orbitals that decide which states count and the relaxation that follows a capture are VASP's. So are r²SCAN's own gap and band edges above, and the energy by which the perfect crystal traps a carrier, which therefore compares only roughly with the energies here.", "The level (+1/−1) takes more than one electron at once (negative U), and there the charge 0 lies 0.50 eV higher.", "At a charge of +1, it has 4 O at 1.85 to 2.11 Å and 2 Be at 2.13 to 2.22 Å, and one Be atom has moved 0.9 Å away from it. At a charge of +2, with one unpaired electron and 66% of the atoms' spin on one Cu, it has 6 O at 1.85 to 2.16 Å, and 2 Be atoms have moved 0.9 Å away from it. At a charge of +3, with two unpaired electrons and 49% of the atoms' spin on one Cu, it has 6 O at 1.89 to 2.03 Å, and 2 Be atoms have moved 0.9 Å away from it. At a charge of −1, it has 3 O at 2.01 to 2.13 Å and 4 Be at 2.07 to 2.12 Å, and one O atom has moved 1.1 Å away from it. At a charge of −3, it has 2 O at 2.00 to 2.10 Å and 7 Be at 2.02 to 2.43 Å, and 2 O atoms have moved 0.8 to 0.9 Å away from it.", "Where a closed shell's last filled and first empty orbitals lay close in energy and were at least partly localised, our DFT code relaxed it in r²SCAN both without spin and as a triplet. For the charge of +3, where they lay 0.68 eV apart, the triplet was then relaxed in VASP too, and there it lies 0.16 eV lower than the closed shell, and so takes its place. No state with opposed spins and no net moment was sought.", "At a charge of +2 the defect can capture an electron from the conduction-band bottom, which frees 6.38 eV. The atoms then move, by 3.6 amu^½ Å in mass-weighted distance, and give 1.47 eV to phonons, so the emission peaks at 4.91 eV. Of that relaxation, 0.37 eV is the correction for the cell's size, mostly for the ions' polarisation beyond it. The motion and its forces are only those within the cell. By the forces that set off that motion, the phonons' mean energy is 94 meV. That makes the band 0.88 eV wide at half its height in the cold, and 0.90 eV at 300 K. The classical barrier to capture and the Huang–Rhys factor are too sensitive to the small forces that were left on the initial structure to be given. Any error in HSE06's gap passes into these energies. Stiff modes rule the phonons' mean energy, and far softer ones the atoms' motion, so a Huang–Rhys factor made from that energy couldn't be trusted. In our tests in GaN, this method's emission peaks were 0.15 to 0.9 eV too low.", "These numbers aren't settled, and are only for information. With the Fermi level at the valence-band top, the formation energy came out at 24.03 eV at a charge of −2 and 31.94 eV at −3. Counted from the valence-band top, the runs put the level (−1/−3) at 8.20 eV.", "With the Fermi level less than 0.51 eV above the valence-band top its energy is below zero, so it would form until it had pushed the Fermi level back.", "The size correction reaches 2.9 eV, so the energy at a charge of +3 is less sure. The level (+3/+2) lies inside r²SCAN's own valence band, and would leave the gap if it moved with that edge to HSE06's. By this method, the last hole at a charge of +3 is bound hardly more deeply, if at all, than one that traps itself in the perfect crystal, which gains 0.71 eV with its self-interaction avoided. So it may belong or pass to the host, and that charge may not be stable. Each charge's spin was chosen in PBEsol, unless a triplet was run as above, and at a k-point that splits degenerate levels, so a higher one may be the true one. Only the nearest neighbours are listed, so longer bonds may be left out. HSE06 often makes so wide a gap too narrow, by a few tenths of an eV or, in the widest, by over 2 eV, so levels may lie further from one edge or both than is given, and one just inside the true gap may be missed. The edges' error also passes into the formation energies of charged states, and of those with a shallow or localised carrier.", "The remaining notes are on the crystal's structure and ground state.", "The crystal lies 15 meV per atom above another structure of this formula, a measured one (COD 9008861) in space group P6_3mc."]}, "run_times": {"this_property": ["Our DFT code, r²SCAN single point, 9 runs: from 4 s (8 atoms, 160 k-points) to 2.2 min (129 atoms, 1 k-point, spin-polarised, charged cell) on 4 vCPUs, summing to 8.9 min.", "Our DFT code, HSE06 single point with band energies (8 atoms, 108 k-points, bands at 1 k-point): 7 s on 16 vCPUs (AMD EPYC).", "Our DFT code, r²SCAN single point with band energies (8 atoms, 539 k-points, bands at 4 k-points): 5 s on 4 vCPUs (AMD EPYC).", "Our DFT code, r²SCAN DFPT Γ-point phonons, permittivity and Born charges with their ground state (8 atoms, 160 k-points, further k-points of its own for the field's response): 12 s on 4 vCPUs (AMD EPYC).", "pydefect, finite-size charge corrections, 27 runs: 1 to 4 s each on 4 vCPUs, summing to 60 s.", "Our DFT code, r²SCAN relaxation of a supercell's atoms, to compare its spins, 2 runs (129 atoms, 1 k-point): 67 s (2 steps) and 5.6 min (spin-polarised, 8 steps) on 4 vCPUs (Intel Xeon).", "Its runs, timed or not, include those on the perfect crystal, and any on an element, but not those behind its hull of competing phases."]}}